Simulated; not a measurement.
{"formula": "MgZr6N", "space_group": "P-1", "property": "optical response and colour of a metal", "method": {"name": "r²SCAN", "program": "dft", "known_error": "In our tests on 21 metals, its reflectance near 633 nm missed the measured one by 4 percentage points in the median, but by 19 to 28 in copper, TiN and AuAl₂, and in an earlier test by 38 in VN."}, "notes": ["The spectrum is that of independent particles, without local fields or spin–orbit coupling. The free electrons' damping isn't calculated, but taken as 0.1 eV. The transitions between bands are smeared by 0.1 eV, and their lifetimes, which would smooth peaks and dips, are left out.", "A reflectance is a flat surface's at normal incidence, and the colour is that of its mirror reflection in daylight. They and ε are means over polarisations. The film is free-standing and has that mean ε, and the sunlight is AM1.5G. The sphere is far smaller than the wavelength, and a value for a range is a mean over photon energy.", "The lowest plasmon is taken as the first energy at which ε₁ rises through zero with an ε₂ under 2, or under 5 if that zero is sharp. The strongest peak of energy loss can lie far higher. Over 8 eV ε₁ often grazes zero, so the plasmon can be many eV wide, and another zero could have counted. Its energy hasn't been tested against measurement."], "structure": {"cell": {"a": 5.274, "b": 5.858, "c": 5.943, "alpha": 98.65, "beta": 112.75, "gamma": 89.47}, "sites": [["Mg", "1a", 0, 0, 0], ["Zr", "2i", 0.0873, 0.602, 0.2751], ["Zr", "2i", 0.3179, 0.1789, 0.5517], ["Zr", "2i", 0.4467, 0.6988, 0.8391], ["N", "1h", 0.5, 0.5, 0.5]], "relaxed_in": "r²SCAN", "starting_structure": "a calculated one from the Alexandria database"}, "values": {"unscreened_plasma_energy_of_free_electrons_eV": 2.24, "least_unscreened_plasma_energy_over_polarisations_eV": 1.79, "polarisation_of_plasmon_and_onset": "in the direction in which the crystal conducts best", "lowest_plasmon_eV": 14.9, "interband_onset_eV": null, "reflectance_percent": {"450 nm": 52, "550 nm": 54, "633 nm": 56, "650 nm": 57}, "permittivity_at_633_nm": {"ε1": -2.3, "ε2": 20}, "interband_ε2": {"0.5 eV": 67, "0.75 eV": 53, "1 eV": 41, "1.25 eV": 33, "1.5 eV": 27, "2 eV": 20, "3 eV": 12, "5 eV": 7.2}, "plasmonic_quality_−ε1/ε2_at_633_nm": 0.11, "colour_CIELAB": {"L*": 78, "a*": 0, "b*": 3, "C*": 3}, "sunlight_absorbed_by_an_opaque_piece_percent": 42, "daylight_through_a_10_nm_film_percent": 24, "width_of_hyperbolic_range_eV": 0.0, "absorption_of_a_small_sphere_in_water_um2_per_um3": {"400 to 700 nm": 17, "700 to 1350 nm": 4.8}, "mean_interband_ε2_from_800_to_2500_nm": 43}, "ground_state": {"method": "r²SCAN", "program": "dft", "energy_above_hull_meV_per_atom": 98, "magnetic_order": "none"}, "notes_on_the_results": {"notes": ["The free electrons' plasma energy is 2.24 eV (2.6 at 20° from c, 2.3 at 23° from b and 1.8 at 39° from a). The plasmon is given for light polarised in the direction in which the crystal conducts best. That polarisation's ε₁ first rises through zero at 0.49 eV, but with an ε₂ of 66 that is too damped to count as a plasmon. The lowest zero that is sharp, or has little loss, is the plasmon at 14.90 eV.", "For light polarised in the direction in which the crystal conducts best, the ε₂ of the transitions between bands is already over 1 at 0.3 eV, the lowest energy that is looked at, so no onset is given. A clear window, in which it stays under 1 just above the plasmon, is looked for only where the plasmon lies under 5 eV.", "At 633 nm, by axis, ε is −3.7 + 16i at 25° from c, −3.4 + 20i at 37° from b and 0.37 + 25i at 18° from a. Depending on the polarisation, the reflectance runs from 55 to 58%, a contrast of 3 points.", "The absorption of a small sphere of it in water has no strong, clear peak between 0.5 and 5 eV, but rises to 66 μm² per μm³ by 5 eV. The sphere's plasmon needs ε₁ near −3.5 and a small ε₂.", "From 0.3 eV, the lowest energy that is looked at, to 2.01 eV, ε₁ is negative for one polarisation and positive for another, and that is the widest of several such stretches. But to count as hyperbolic it has to be larger in size than ε₂ in both, and no such range is 0.05 eV wide. Within that stretch it comes nearest at 0.36 eV, where ε is −29 + 99i at 45° from a and 33 + 78i at 46° from a."]}, "run_times": {"this_property": ["r²SCAN single point with independent-particle optics (8 atoms, 392 k-points, 78 empty bands): 15 min on 16 vCPUs (AMD EPYC)."]}}